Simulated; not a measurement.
{"formula": "Ca5Te3O14", "space_group": "Cmce", "property": "surface energy and band edges", "of": {"face": "(0 0 1)", "termination": "Ca, with half a plane of Ca at 0.25 Å and O at 1.09 Å beneath it as cut"}, "method": {"name": "r²SCAN on a slab", "program": "dft"}, "notes": ["The cut isn't flat, but goes round some atoms.", "The cut breaks 29.5 Ca–O (2.30 to 2.85 Å) bonds per nm², for the two new faces together.", "The slab is bare and stoichiometric. A learned potential (PET-OMat) chose its cut and starting positions, from which r²SCAN relaxed it.", "The values leave out spin–orbit coupling.", "The remaining notes are on the crystal's structure and ground state.", "The gap in r²SCAN is typically 20 to 30% too narrow, by our tests."], "caution": "Some of these results are doubtful; see the notes after them.", "values": {"surface_energy_J_per_m2": null, "ionisation_energy_eV": null, "electron_affinity_eV": null}, "structure": {"cell": {"a": 10.443, "b": 10.397, "c": 10.477}, "sites": [["Ca", "4a", 0, 0, 0], ["Ca", "8e", 0.25, 0.0178, 0.25], ["Ca", "8f", 0, 0.2457, 0.7738], ["Te", "4b", 0.5, 0, 0], ["Te", "8c", 0.25, 0.25, 0], ["O", "8f", 0, 0.0552, 0.6695], ["O", "16g", 0.1272, 0.1206, 0.4367], ["O", "16g", 0.143, 0.1798, 0.1295], ["O", "16g", 0.165, 0.1317, 0.8879]], "relaxed_in": "r²SCAN", "starting_structure": "a calculated one from the Materials Project", "slab": {"atoms": 44, "thickness_A": 10.5, "surface_cell": {"a": 7.37, "b": 7.37, "gamma": 90.3}}}, "ground_state": {"method": "r²SCAN", "program": "dft", "energy_above_hull_meV_per_atom": 0, "magnetic_order": "none"}, "notes_on_the_results": {"notes": ["More than 3.5 Å below the face, neighbouring atoms move 0.8 Å against each other as the slab relaxes, so it may no longer be a piece of this crystal. So its figures are unreliable, and none is given as a value."], "on_the_method": {"known_error": "None applies, since it gives no value."}}, "run_times": {"this_property": ["The learned potential PET-OMat, first guess at the structure, which DFT may not use (44 atoms): 12 s on 4 vCPUs (AMD EPYC).", "The learned potential PET-OMat, screening and relaxations of candidate slabs, 5 runs: from 3.0 min (at most 128 atoms, 1 face) to 18 min (at most 200 atoms, 8 faces) on 16 vCPUs (AMD EPYC), summing to 44 min.", "r²SCAN single point, 21 runs: from 21 s (44 atoms, 9 k-points, cell with vacuum) to 21 min (220 atoms, 24 k-points, cell with vacuum) on 16 vCPUs (AMD EPYC), summing to 83 min.", "r²SCAN single point, 4 runs (44 atoms): from 27 s (3×3×3 k-mesh) to 44 s (28 k-points) on 4 vCPUs (AMD EPYC), summing to 2.4 min.", "r²SCAN relaxation in a fixed cell, 6 runs (cell with vacuum): from 47 s (44 atoms, 9 k-points, 11 steps) to 6.0 min (132 atoms, 4 k-points, 20 steps) on 16 vCPUs (AMD EPYC), summing to 14 min.", "r²SCAN single point with band energies, 2 runs (132 atoms, 6 k-points, cell with vacuum): 2.9 min (bands at 14 k-points) and 3.7 min (bands at 17 k-points) on 16 vCPUs (AMD EPYC).", "r²SCAN single point with band energies, 2 runs (44 atoms, bands at 1 k-point): 23 s (16 k-points) and 24 s (3×3×3 k-mesh) on 4 vCPUs (AMD EPYC).", "HSE06 single point with band energies (44 atoms, 3×3×3 k-mesh, bands at 1 k-point): 36 s on 32 vCPUs (AMD EPYC).", "HSE06 single point, 2 runs (88 atoms, 4 k-points, cell with vacuum): 2.5 to 2.6 min each on 16 vCPUs (AMD EPYC).", "Together these used 41 vCPU-hours.", "These runs were for 8 cuts of its faces together."]}}